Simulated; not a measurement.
{"formula": "C4H8O2S2", "space_group": "P2_1/c", "property": "relaxed structure and formation energy", "method": {"name": "r²SCAN+rVV10", "program": "dft", "known_error": "On molecular and organic crystals with hydrogen in our tests, none with a Hubbard U, it put 14 formation energies 0.1 eV per atom below their measured enthalpies, and made volumes 5% too small, on average. Its competing phases and elements may have used any of our builds. Put on one zero, their energies agreed within 0.13 meV per atom in nine of ten, but about one magnetic run in fifty ended in another state."}, "notes": ["A learned potential took the relaxation's first steps, and DFT finished it. No distortion of lower symmetry was looked for, except any that an order of spins or orbitals brings, so the crystal may be unstable against one.", "The hull is built from a list of measured and predicted phases of these elements, in the same method. Most of those were relaxed by a learned potential and then loosely by DFT, which in a few left the potential's cell as it was.", "The formation energy leaves out zero-point energy, which matters with so much hydrogen.", "The cohesive energy is relative to free atoms, and not to free molecules.", "An organic compound can lie far above the hull and still keep, since its bonds change only over high barriers.", "The groups are judged by their atoms' distances, and leave out bonds to metals.", "A label such as C1 counts that element's sites, in the structure's order.", "The formation energy is relative to graphite, H₂ molecules, O₂ molecules and orthorhombic S₈.", "Our list of phases has no other structure of this formula, so none was compared.", "In a crystal of molecules, the gap in r²SCAN+rVV10 was typically 35 to 45% narrower than by G₀W₀ in our tests."], "structure": {"cell": {"a": 6.244, "b": 6.312, "c": 8.949, "beta": 119.26}, "sites": [["C", "4e", 0.1211, 0.2221, 0.0605], ["C", "4e", 0.2752, 0.0258, 0.1379], ["H", "4e", 0.1115, 0.2309, 0.4398], ["H", "4e", 0.1903, 0.1461, 0.6509], ["H", "4e", 0.2591, 0.5368, 0.7459], ["H", "4e", 0.4677, 0.0596, 0.1788], ["O", "4e", 0.1791, 0.593, 0.326], ["S", "4e", 0.1938, 0.6893, 0.4852]], "relaxed_in": "r²SCAN+rVV10", "before_relaxation": {"source": "a measured one from the Crystallography Open Database", "space_group": "P2_1/c", "cell": {"a": 6.295, "b": 6.395, "c": 8.953, "beta": 118.82}, "sites": [["C", "4e", 0.118, 0.2195, 0.0607], ["C", "4e", 0.2707, 0.0255, 0.1371], ["H", "4e", 0.1214, 0.2444, 0.4566], ["H", "4e", 0.1887, 0.165, 0.6398], ["H", "4e", 0.2505, 0.521, 0.7326], ["H", "4e", 0.4402, 0.0611, 0.1805], ["O", "4e", 0.1834, 0.5929, 0.3292], ["S", "4e", 0.1932, 0.6861, 0.4868]]}}, "values": {"formation_energy_eV_per_atom": -0.276, "energy_above_hull_meV_per_atom": 204, "cohesive_energy_eV_per_atom": 4.11, "band_gap_eV": 4.59, "gap_is_direct": false, "least_direct_gap_eV": 4.73, "density_g_per_cm3": 1.64, "volume_Å3_per_atom": 9.61, "magnetic_order": "none", "covalent_groups_of_non_metals_per_formula_unit": {"C4H8O2S2": 1}, "dimensions_of_bonding": 0, "is_polar": false, "nearest_neighbours_Å": {"C–H": 1.09, "O–S": 1.51}, "neighbours": {"C1 and C2": "2 H at 1.09 Å (110° apart), 1 C at 1.51 Å and 1 S at 1.81 Å (C–C–S 113°)", "H1, H2, H3 and H4": "1 C at 1.09 Å", "O": "1 S at 1.51 Å", "S": "1 O at 1.51 Å and 2 C at 1.81 Å"}, "lowest_mixture_of_other_formulas": [{"formula": "H2O", "space_group": "R-3", "share_of_atoms": 0.375, "formation_energy_eV_per_atom": -1.067, "structure_is_from": "the Materials Project"}, {"formula": "CH4", "space_group": "I-43m", "share_of_atoms": 0.312, "formation_energy_eV_per_atom": -0.258, "structure_is_from": "the Materials Project"}, {"formula": "C", "share_of_atoms": 0.188}, {"formula": "S", "share_of_atoms": 0.125}], "energy_above_that_mixture_meV_per_atom": 204}, "measured": ["Measured at 110 K: a = 6.295 Å, b = 6.395 Å, c = 8.953 Å and β = 118.82° (Takemura et al., CrystEngComm, 2014; COD 7215745). The relaxed volume is 2.6% smaller. In the measured cell, the relaxed fractional coordinates put every atom but H within 0.03 Å of its measured place, and every H within 0.19 Å. A measured place of H is often rough, above all where it was found with X-rays, which hardly see H and put it too near the atom that it is bonded to.", "Measured: volume 9.87 Å³/atom (110 K, diffraction)."], "notes_on_the_results": {"notes": ["The strongest bonds, judged by their lengths, form separate C₄H₈O₂S₂ groups, and the shortest contact between those is H–O at 2.20 Å. Between atoms other than H it is C–O at 3.23 Å.", "The relaxed crystal is itself among the listed phases, and the Materials Project or the COD lists a sample in its space group.", "No moments survive from a start with parallel spins.", "The band gap is indirect, from the zone-boundary point k = (0.5, 0, 0) to Γ. The least direct gap lies at a point near k = (0.05, 0, 0.05). Here k is in the reciprocal axes of the conventional cell."]}, "run_times": {"relaxation_and_ground_state": ["The learned potential PET-MAD, first guess at the structure, which DFT may not use (32 atoms): 14 s on 4 vCPUs (AMD EPYC).", "r²SCAN+rVV10 single point (32 atoms, 30 k-points, spin-polarised): 7 s on 16 vCPUs (AMD EPYC).", "r²SCAN+rVV10 relaxation, 2 runs (32 atoms): 10 s (120 k-points, 2 steps) and 19 s (30 k-points, 13 steps) on 16 vCPUs (AMD EPYC).", "r²SCAN+rVV10 single point with band energies, 3 runs (32 atoms, 30 k-points): from 5 s (bands at 10 k-points) to 7 s (bands at 76 k-points) on 16 vCPUs (AMD EPYC), summing to 18 s.", "Together these used 15 vCPU-minutes."]}}